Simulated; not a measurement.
{"formula": "CdAl4As4S", "space_group": "R3m", "property": "Seebeck coefficient against doping and temperature", "of": {"carriers": "holes"}, "method": {"name": "Boltzmann equation at a constant relaxation time, on r²SCAN's bands with spin–orbit coupling", "program": "The DFT code and BoltzTraP2 26.3.1", "known_error": "In our only tests with gaps over 1 eV in r²SCAN, on three oxides and TiCoSb, whose gaps reach 2.2 eV, it fell short of all 14 measured coefficients, typically by a third. Our checks add no k-points between the lines that a note describes, so a value can occasionally be off by several times what they show, above all where many bands cross near an edge, as in a supercell."}, "notes": ["Each mass is that of one parabolic band with as many holes and the same conductivity or Seebeck coefficient.", "While one sign of carrier conducts, the coefficient depends on how the relaxation time changes with energy, and not on its length. The second set of values has scattering in proportion to the density of states, which in doped crystals missed measurements by more, nearly always falling short, and sometimes had the wrong sign.", "Doping only moves the Fermi level in the static crystal's bands, which is crude at 10²¹ per cm³. Phonon drag and polarons are left out, and whether the crystal can be so doped or so heated isn't calculated.", "The remaining notes are on the crystal's structure and ground state.", "The gap in r²SCAN is typically 20 to 30% too narrow, by our tests."], "caution": "Some of these results are doubtful; see the notes after them.", "structure": {"cell": {"a": 4.029, "c": 49.662}, "sites": [["Cd", "3a", 0, 0, 0], ["Al", "3a", 0, 0, 0.1995], ["Al", "3a", 0, 0, 0.4012], ["Al", "3a", 0, 0, 0.5988], ["Al", "3a", 0, 0, 0.8002], ["As", "3a", 0, 0, 0.1498], ["As", "3a", 0, 0, 0.549], ["As", "3a", 0, 0, 0.7505], ["As", "3a", 0, 0, 0.948], ["S", "3a", 0, 0, 0.3555]], "relaxed_in": "r²SCAN", "starting_structure": "a calculated one, made by putting other elements into a structure from the Materials Project or the Crystallography Open Database and relaxing it with the learned potential PET-OMat"}, "values": {"net_doping_per_cm3": [1e+18, 1e+19, 1e+20, 1e+21], "seebeck_coefficient_microvolt_per_K": {"300 K": [424, 232, 94, 43], "600 K": [548, 353, 186, 87], "900 K": [635, 438, 256, 126]}, "seebeck_coefficient_with_scattering_by_density_of_states_microvolt_per_K": {"300 K": [366, 175, 35, 3], "600 K": [467, 271, 103, 23], "900 K": [536, 339, 158, 47]}, "seebeck_coefficient_by_axis_microvolt_per_K": {"a": {"300 K": [424, 232, 93, 35], "600 K": [544, 349, 181, 77], "900 K": [627, 430, 247, 118]}, "c": {"300 K": [428, 249, 160, 106], "600 K": [669, 476, 310, 156], "900 K": [777, 579, 385, 178]}}, "conductivity_over_relaxation_time_1e18_per_ohm_m_s": {"300 K": [0.045, 0.42, 2.8, 21], "600 K": [0.031, 0.3, 2.6, 21], "900 K": [0.026, 0.26, 2.4, 21]}, "conductivity_over_relaxation_time_by_axis_1e18_per_ohm_m_s": {"a": {"300 K": [0.066, 0.62, 4.1, 29], "600 K": [0.045, 0.44, 3.8, 28], "900 K": [0.037, 0.37, 3.4, 27]}, "c": {"300 K": [0.0023, 0.021, 0.19, 7.0], "600 K": [0.0026, 0.026, 0.29, 8.0], "900 K": [0.0042, 0.042, 0.46, 8.5]}}, "undoped_seebeck_coefficient_microvolt_per_K": {"900 K": -540}, "undoped_seebeck_coefficient_with_scattering_by_density_of_states_microvolt_per_K": {"900 K": -480}, "undoped_seebeck_coefficient_by_axis_microvolt_per_K": {"a": {"900 K": -462}, "c": {"900 K": -971}}, "undoped_conductivity_over_relaxation_time_1e18_per_ohm_m_s": {"900 K": 6.4e-05}, "undoped_conductivity_over_relaxation_time_by_axis_1e18_per_ohm_m_s": {"a": {"900 K": 8.1e-05}, "c": {"900 K": 2.9e-05}}, "undoped_carriers_of_each_sign_per_cm3": {"900 K": 690000000000000.0}, "fermi_level_below_the_valence_band_top_eV": {"300 K": [-0.07, 0.0, 0.09, 0.33], "600 K": [-0.2, -0.08, 0.06, 0.31], "900 K": [-0.37, -0.19, 0.01, 0.29]}, "conductivity_mass_in_electron_masses": {"300 K": [0.63, 0.67, 1.0, 1.3], "600 K": [0.91, 0.93, 1.1, 1.3], "900 K": [1.1, 1.1, 1.2, 1.4]}, "seebeck_mass_in_electron_masses": {"300 K": [0.58, 0.59, 0.72, 1.4], "600 K": [0.76, 0.78, 0.91, 1.5], "900 K": [1.0, 1.0, 1.1, 1.6]}, "highest_power_factor_over_relaxation_time_1e10_W_per_m_K2_s": {"300 K": 4.0, "600 K": 16, "900 K": 33}, "doping_at_that_power_factor_per_cm3": {"300 K": 1e+21, "600 K": 1e+21, "900 K": 1e+21}, "seebeck_coefficient_at_that_power_factor_microvolt_per_K": {"300 K": 43, "600 K": 87, "900 K": 126}, "with_a_coefficient_of_at_least_100_microvolt_per_K": {"highest_power_factor_over_relaxation_time_1e10_W_per_m_K2_s": {"300 K": 2.6, "600 K": 14}, "doping_at_that_power_factor_per_cm3": {"300 K": 3e+19, "600 K": 6e+20}, "seebeck_coefficient_at_that_power_factor_microvolt_per_K": {"300 K": 161, "600 K": 101}}, "gap_of_these_bands_eV": 1.87}, "ground_state": {"method": "r²SCAN", "program": "dft", "energy_above_hull_meV_per_atom": 0, "magnetic_order": "none"}, "notes_on_the_results": {"notes": ["The bands have a gap of 1.87 eV, against a gap of 1.96 eV without spin–orbit coupling.", "The sums count the calculated bands' states within 1.2 eV of the band edges, with BoltzTraP2's limit on the Fermi function's argument (fd._FD_XMAX) set to 60. For the second set, our script finds the mean squared velocity at each energy in bins of 0.005 meV, on up to eight randomly shifted k-meshes.", "BoltzTraP2 interpolated the bands from 1,316 k-points that symmetry leaves distinct, and misses further points near the edges by about 1 meV. The crystal's lattice planes lie up to 16.6 Å apart, so each k-point near a band edge was put on a line of 16 across the zone, at right angles to those planes. As a check, the sums were repeated with lines of half as many, and with a Fourier series that is smoother from one line to the next, each time with other random shifts. That changes the given tables of Seebeck coefficients and conductivities by 3% or less, with a coefficient's size taken as at least 86 μV/K and at most 500.", "The undoped values hang on the gap, and the coefficient above all on the assumption that electrons and holes have the same relaxation time. At 900 K they hold only for a perfect crystal, since a real one's defects can outnumber so few carriers. At 300 and 600 K so few carriers cross the gap that they aren't given.", "The values without an axis are for grains of all orientations side by side. It can conduct under 5% as well along c as it does at best, so the coefficient there is of little use.", "The highest power factor is sought among the dopings of 10¹⁷ to 10²¹ per cm³ that give the coefficient the carriers' own sign, and leave the Fermi level within 0.5 eV of the gap. At 300, 600 and 900 K it is still rising at one of those limits. At 300 and 600 K its coefficient is under 100 μV/K in size, so the carriers' own conduction of heat would leave a poor thermoelectric."]}, "run_times": {"this_property": ["r²SCAN+SOC single point with band energies, 8 runs (10 atoms, 49 k-points): from 13 s (bands at 24 k-points) to 2.9 min (bands at 225 k-points) on 16 vCPUs, summing to 14 min.", "BoltzTraP2, band interpolation and Boltzmann transport, 3 runs (10 atoms, 28 bands): from 43 s (668 irreducible k-points) to 98 s (1,316 irreducible k-points) on 4 vCPUs (AMD EPYC), summing to 3.6 min.", "Together these used 4.0 vCPU-hours."]}}